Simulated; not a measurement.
{"formula": "RbLaMo2O8", "space_group": "P4/nnc", "property": "large polarons", "method": {"name": "r²SCAN, by Fröhlich's model and Feynman's solution of it, from the band masses, the Born charges and the vibrations at Γ", "program": "our DFT code", "known_error": "In our tests on six simple semiconductors and halides, the electrons' coupling lay within 20% of the value that follows from measurements in five (listed by Devreese, arXiv:cond-mat/0004497) and was half of it in CuCl (whose measured phonon we took from memory), and holes, edges of d or f bands and compounds of Pb, Bi or Po weren't tested."}, "notes": ["Masses are in electron masses, at the polar phonons' energy from each band edge, and α is the Fröhlich coupling. The model leaves out short-range forces, which can trap a carrier whatever its α.", "Here k is in the reciprocal vectors of the cell that is given.", "The remaining notes are on the crystal's structure and ground state.", "In a wide-gap oxide of Ti, V, Nb, Ta, Mo or W, the gap in r²SCAN is typically 0 to 15% below the measured edge of absorption, by our tests."], "structure": {"origin_choice": 2, "cell": {"a": 6.376, "c": 9.695}, "sites": [["Rb", "2a", 0.25, 0.25, 0.25], ["La", "2b", 0.25, 0.25, 0.75], ["Mo", "4d", 0.25, 0.75, 0], ["O", "16k", 0.0597, 0.6346, 0.1091]], "relaxed_in": "r²SCAN", "starting_structure": "a calculated one from the Materials Project"}, "values": {"electron_frohlich_coupling": 7.26, "electron_polaron_binding_meV": null, "electron_polaron_mass_m_e": null, "hole_frohlich_coupling": null, "hole_polaron_binding_meV": null, "hole_polaron_mass_m_e": null, "mean_longitudinal_polar_phonon_meV": 45}, "ground_state": {"method": "r²SCAN", "program": "our DFT code", "energy_above_hull_meV_per_atom": 0, "magnetic_order": "none"}, "notes_on_the_results": {"notes": ["ε∞ is 3.46 and ε₀ is 9.93, and 1/ε∞ − 1/ε₀, as a mean over directions, is 0.188. The longitudinal polar modes that screen most lie between 24 and 114 meV. One mean stands for them only roughly.", "Electrons, at a point near k = (0, 0, 0.17): the conductivity mass is 4.6, and α uses ⟨√m⟩² = 4.2. Summed over the polar modes, α is 7.26, and with a mean phonon of 45 meV the length √(ħ/2mω) is 4.5 Å. The polaron is bound by 384 meV, and its mass is 110. With the band's anisotropy, the coupling adds to the polaron's mass, to first order, as α = 8.38 would in a round band. By direction and band, the masses run from about 2.8 to 16 or more, so one mass stands for them only roughly. The polaron's binding and mass count as no value, since so strongly coupled a carrier may well trap itself and hop, which a large polaron's model doesn't describe. Another valley at a point near k = (0.5, 0.5, 0.11), 0.06 eV further from the gap, is left out.", "Holes, at A: the conductivity mass is 2.3, and α uses ⟨√m⟩² = 2.1, over 2 bands. Summed over the polar modes, α is 5.08, and with a mean phonon of 45 meV the length √(ħ/2mω) is 6.3 Å. The polaron is bound by 249 meV, and its mass is 9.4. The bands' mixing, which is left out, would make the polaron heavier. None of these numbers for the holes counts as a value, since in r²SCAN another valley at Γ, or a flat stretch of the band, lies within 0.05 eV of their edge, and the model leaves that out.", "Each band within 0.12 eV of an edge is calculated out to 0.4 Å⁻¹ from it, and interpolated smoothly between the calculated directions. The conductivity mass is from the carriers' mean squared speed in those bands, by Boltzmann's weights. Their kT is set to two fifths of the phonons' energy, so that a parabolic band's current would be carried at that energy.", "For the coupling and the range of masses, a band is taken as a parabola in each direction, which understates α and the polaron's mass where it flattens further out. Where it doesn't reach the phonons' energy, the parabola is fitted where it comes nearest to that, and is rough. In the coupling, a split-off band counts by its Boltzmann factor at 300 K, or is left out if it's over 0.04 eV away and flat in some direction. A polaron's mass is the conductivity mass times the factor that Feynman's whole solution gives for the ellipsoid that best fits its band.", "The remaining notes are on the crystal's structure and ground state.", "An estimate puts this formula's other structure higher. It rests on a stored DFT result in VASP's r²SCAN, shifted by a fit to the scale of our DFT code's r²SCAN. Only the shift depends on a structure that a learned potential relaxed."]}, "run_times": {"this_property": ["Our DFT code, r²SCAN DFPT Γ-point phonons, permittivity and Born charges with their ground state (24 atoms, 36 k-points, further k-points of its own for the field's response): 68 s on 16 vCPUs (Intel Xeon).", "Our DFT code, r²SCAN single point with band energies, 2 runs (24 atoms, 36 k-points): 11 s (bands at 50 k-points) and 14 s (bands at 49 k-points) on 16 vCPUs (Intel Xeon).", "Our DFT code, r²SCAN single point with band energies, 6 runs (24 atoms, 36 k-points): from 6 s (bands at 1 k-point) to 9 s (bands at 12 k-points) on 4 vCPUs (AMD EPYC), summing to 46 s.", "Together these used 28 vCPU-minutes."]}}